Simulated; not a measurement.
{"film": "amorphous In–Ga–Zn oxide (In:Ga:Zn = 4:2:3)", "defect": "none", "method": "Plane-wave PAW DFT in VASP 6.6.1, with the potentials In_d, Ga_d_GW, Zn, O and H, at 450 eV, in a periodic amorphous cell of about 72 metal atoms, made self-consistent at the one k-point (¼, ¼, ¼). Each run begins with a rough one in PBEsol, which in a charged cell gives a BRMIX warning, as it starts from neutral atoms. Every run is a single point at a structure that r²SCAN relaxed in our DFT code, in a cell that a learned potential had quenched. The O K edge is the absorption of X-rays by one O's 1s electron, in the dipole approximation, as the mean of three polarisations. The cell is made self-consistent, without spin, with a whole 1s electron or half of one taken from that O and from the cell, in the meta-GGA r²SCAN or LAK. With that density held, the empty levels are found at four special k-points. A line's energy is its level, plus the cost in total energy of the whole hole in the same functional, plus one constant for each method, which puts crystalline ZnO's highest peak at 537.6 eV, the median of seven published spectra, which span 1.1 eV. Lines are Gaussians, 1 eV wide at half height, and there are no vibrations or excitations of a second electron. Everything is for 528 to 548 eV. The edge is where the cross-section first reaches 0.25 Mb, the mean energy is weighted by it, and a peak is a maximum that stands out by 3% of the highest. An initial-state shift is the depth of r²SCAN's 1s level with no hole, less the mean in the perfect cell. The O were drawn at random. In, Ga and Zn count as bonded to O within 2.65, 2.35 and 2.5 Å, and to H within 2.45, 2.2 and 2.25, and H to O within 1.3.", "film's_making": "The film is modelled by 6 cubic, periodic and stoichiometric cells of 168 atoms, with no surface and no hydrogen of their own. A learned potential cooled each from a melt, at 10 K/ps from 1,900 to 700 K, at no pressure. 2 more of this film's cells were dropped for beginning to crystallise. r²SCAN relaxed the cells to zero pressure, though a cube keeps a shear stress of about 1 GPa, and aged them: it put a vacancy (neutral, and +2) or a proton at each O, or a hydride beside each metal atom, relaxed, undid that and relaxed again, and kept any form that was over 0.04 eV lower with no O–O or metal–metal bond. A wider search can still find lower ones. A sputtered or ALD film isn't made so, and its structure may differ.", "known_errors": "At three sites in r²SCAN with a whole hole, a 3×3×3 mesh in place of the four k-points changed the cross-section by 1% on average, and moved the edge and peaks by at most 0.1 eV, though a faint peak can come or go. No larger cell was tried, and no second code has repeated a spectrum.", "lab_check": "Six measured peaks of crystalline β-Ga₂O₃, In₂O₃ and Mg(OH)₂ were compared with our nearest ones. On the scale that we had fixed beforehand, from the highest peaks of ZnO and MgO, r²SCAN's with a whole hole were 1.0 eV off on average, or 30% of the peaks' spacing, which misses our bar of 15%. That matched different peaks of MgO, so after seeing the spectra we set the scale here on ZnO alone. On it the miss is 0.5 eV (15%) with a whole hole in either functional, which is no fresh test. Half a hole does as well on the oxides, but gives no separate first peak in the hydroxide. The heights weren't checked, and we found no measured spectrum of a film like these or of a defect.", "series": "O K edges: perfect cells of amorphous In–Ga–Zn oxide (In:Ga:Zn = 4:2:3)", "cell": {"name": "cell 1", "atoms": "In32 Ga16 Zn24 O96", "side_Å": 12.83, "film's_density_g/cm³": 6.04}, "atoms": [{"O": "atom 114", "neighbours_(and_how_many_O_each_metal_has)": "Zn at 2.02 Å (4 O), In at 2.04 Å (5 O), Zn at 2.11 Å (5 O), In at 2.12 Å (6 O)", "initial-state_shift_in_r²SCAN_eV": -0.68, "cross-section_in_Mb_at_every_0.5_eV_from_528_eV": {"r²SCAN, whole hole": "0.00 0.00 0.00 0.00 0.01 0.05 0.12 0.25 0.37 0.54 0.69 0.73 0.71 0.65 0.58 0.61 0.62 0.55 0.57 0.69 0.83 0.93 0.88 0.80 0.83 0.85 0.81 0.74 0.59 0.44 0.33 0.28 0.27 0.27 0.29 0.30 0.32 0.35 0.34 0.31 0.29"}, "peaks_in_eV_(and_Mb)": {"r²SCAN, whole hole": "533.4 (0.74), 535.8 (0.63), 538.6 (0.93), 540.3 (0.86), 546.6 (0.35)", "r²SCAN, half a hole": "533.6 (0.76), 535.4 (0.66), 538.4 (0.95), 540.7 (1.18), 546.4 (0.41)", "LAK, whole hole": "533.4 (0.70), 535.7 (0.62), 538.6 (0.87), 540.3 (0.84), 546.4 (0.35)"}, "edge_eV": {"r²SCAN, whole hole": 531.51, "r²SCAN, half a hole": 531.32, "LAK, whole hole": 531.46}, "mean_energy_eV": {"r²SCAN, whole hole": 538.72, "r²SCAN, half a hole": 538.95, "LAK, whole hole": 538.7}}, {"O": "atom 99", "neighbours_(and_how_many_O_each_metal_has)": "Ga at 1.96 Å (5 O), Ga at 2.10 Å (5 O), In at 2.22 Å (6 O)", "initial-state_shift_in_r²SCAN_eV": -0.24, "cross-section_in_Mb_at_every_0.5_eV_from_528_eV": {"r²SCAN, whole hole": "0.00 0.00 0.00 0.00 0.00 0.02 0.06 0.15 0.32 0.66 1.09 1.29 1.13 0.80 0.63 0.60 0.56 0.51 0.51 0.53 0.54 0.67 0.84 0.85 0.77 0.65 0.54 0.53 0.52 0.42 0.35 0.35 0.33 0.30 0.32 0.35 0.35 0.35 0.35 0.35 0.35"}, "peaks_in_eV_(and_Mb)": {"r²SCAN, whole hole": "533.5 (1.29), 539.3 (0.87)", "r²SCAN, half a hole": "533.7 (1.24), 539.4 (1.02), 541.4 (0.79)", "LAK, whole hole": "533.5 (1.28), 539.3 (0.83)"}, "edge_eV": {"r²SCAN, whole hole": 531.82, "r²SCAN, half a hole": 531.69, "LAK, whole hole": 531.82}, "mean_energy_eV": {"r²SCAN, whole hole": 538.43, "r²SCAN, half a hole": 538.6, "LAK, whole hole": 538.45}}, {"O": "atom 127", "neighbours_(and_how_many_O_each_metal_has)": "Zn at 1.93 Å (4 O), Zn at 2.02 Å (4 O), In at 2.06 Å (5 O)", "initial-state_shift_in_r²SCAN_eV": -0.54, "cross-section_in_Mb_at_every_0.5_eV_from_528_eV": {"r²SCAN, whole hole": "0.00 0.00 0.00 0.01 0.03 0.10 0.22 0.37 0.52 0.63 0.69 0.82 0.96 0.98 0.85 0.75 0.70 0.65 0.59 0.52 0.47 0.46 0.47 0.48 0.48 0.52 0.56 0.55 0.49 0.41 0.35 0.34 0.36 0.38 0.39 0.40 0.41 0.42 0.42 0.41 0.39"}, "peaks_in_eV_(and_Mb)": {"r²SCAN, whole hole": "534.3 (1.00), 541.1 (0.57), 546.5 (0.42)", "r²SCAN, half a hole": "534.3 (1.01), 541.2 (0.67), 546.1 (0.47)", "LAK, whole hole": "534.2 (0.99), 541.2 (0.55), 546.4 (0.42)"}, "edge_eV": {"r²SCAN, whole hole": 531.11, "r²SCAN, half a hole": 530.92, "LAK, whole hole": 531.07}, "mean_energy_eV": {"r²SCAN, whole hole": 538.44, "r²SCAN, half a hole": 538.53, "LAK, whole hole": 538.4}}, {"O": "atom 159", "neighbours_(and_how_many_O_each_metal_has)": "Ga at 1.94 Å (5 O), Ga at 2.00 Å (5 O), In at 2.18 Å (5 O), In at 2.22 Å (6 O)", "initial-state_shift_in_r²SCAN_eV": -0.12, "cross-section_in_Mb_at_every_0.5_eV_from_528_eV": {"r²SCAN, whole hole": "0.00 0.00 0.00 0.00 0.00 0.01 0.03 0.08 0.18 0.34 0.57 0.80 0.87 0.86 0.78 0.72 0.74 0.75 0.74 0.82 0.83 0.74 0.67 0.66 0.70 0.79 0.86 0.77 0.61 0.53 0.45 0.39 0.35 0.31 0.30 0.31 0.33 0.34 0.35 0.34 0.31"}, "peaks_in_eV_(and_Mb)": {"r²SCAN, whole hole": "534.0 (0.87), 537.8 (0.84), 541.0 (0.86), 547.1 (0.35)", "r²SCAN, half a hole": "534.2 (0.84), 537.8 (0.95), 540.9 (1.08), 546.5 (0.43)", "LAK, whole hole": "534.0 (0.83), 537.8 (0.80), 541.1 (0.83), 547.1 (0.33)"}, "edge_eV": {"r²SCAN, whole hole": 532.24, "r²SCAN, half a hole": 532.21, "LAK, whole hole": 532.21}, "mean_energy_eV": {"r²SCAN, whole hole": 538.92, "r²SCAN, half a hole": 539.25, "LAK, whole hole": 538.92}}, {"O": "atom 106", "neighbours_(and_how_many_O_each_metal_has)": "Zn at 1.94 Å (4 O), In at 2.05 Å (5 O), In at 2.16 Å (5 O)", "initial-state_shift_in_r²SCAN_eV": 0.08, "cross-section_in_Mb_at_every_0.5_eV_from_528_eV": {"r²SCAN, whole hole": "0.00 0.00 0.00 0.00 0.01 0.04 0.11 0.25 0.52 0.81 0.97 0.92 0.76 0.76 0.86 0.87 0.77 0.63 0.63 0.71 0.69 0.60 0.52 0.46 0.39 0.35 0.32 0.29 0.31 0.33 0.33 0.37 0.40 0.40 0.38 0.40 0.41 0.42 0.42 0.43 0.42"}, "peaks_in_eV_(and_Mb)": {"r²SCAN, whole hole": "533.1 (0.98), 535.2 (0.88), 537.7 (0.72)", "r²SCAN, half a hole": "533.2 (1.07), 535.3 (1.00), 537.5 (0.90), 543.6 (0.46), 546.0 (0.46)", "LAK, whole hole": "533.1 (0.97), 535.2 (0.85), 537.7 (0.68), 544.3 (0.41)"}, "edge_eV": {"r²SCAN, whole hole": 531.49, "r²SCAN, half a hole": 531.42, "LAK, whole hole": 531.43}, "mean_energy_eV": {"r²SCAN, whole hole": 538.32, "r²SCAN, half a hole": 538.39, "LAK, whole hole": 538.29}}, {"O": "atom 143", "neighbours_(and_how_many_O_each_metal_has)": "Zn at 2.06 Å (4 O), In at 2.14 Å (6 O), In at 2.15 Å (6 O), In at 2.20 Å (5 O)", "initial-state_shift_in_r²SCAN_eV": 0.2, "cross-section_in_Mb_at_every_0.5_eV_from_528_eV": {"r²SCAN, whole hole": "0.00 0.00 0.00 0.00 0.00 0.02 0.06 0.18 0.41 0.70 1.04 1.15 0.87 0.63 0.63 0.68 0.72 0.70 0.62 0.64 0.75 0.78 0.67 0.54 0.46 0.46 0.48 0.47 0.43 0.38 0.34 0.36 0.43 0.47 0.43 0.37 0.35 0.34 0.36 0.38 0.39"}, "peaks_in_eV_(and_Mb)": {"r²SCAN, whole hole": "533.3 (1.17), 536.1 (0.73), 538.3 (0.79), 544.4 (0.47)", "r²SCAN, half a hole": "533.4 (1.21), 536.0 (0.86), 538.2 (0.97), 540.8 (0.64), 544.2 (0.55)", "LAK, whole hole": "533.3 (1.13), 536.0 (0.69), 538.3 (0.73), 541.3 (0.47), 544.4 (0.46)"}, "edge_eV": {"r²SCAN, whole hole": 531.67, "r²SCAN, half a hole": 531.44, "LAK, whole hole": 531.63}, "mean_energy_eV": {"r²SCAN, whole hole": 538.49, "r²SCAN, half a hole": 538.61, "LAK, whole hole": 538.47}}, {"O": "atom 142", "neighbours_(and_how_many_O_each_metal_has)": "Ga at 1.90 Å (5 O), Ga at 1.93 Å (5 O), Zn at 1.95 Å (4 O), In at 2.28 Å (6 O)", "initial-state_shift_in_r²SCAN_eV": 0.15, "cross-section_in_Mb_at_every_0.5_eV_from_528_eV": {"r²SCAN, whole hole": "0.00 0.00 0.00 0.00 0.00 0.00 0.01 0.03 0.08 0.18 0.31 0.50 0.81 1.10 1.16 0.95 0.78 0.71 0.68 0.74 0.89 0.98 0.96 0.93 0.86 0.78 0.63 0.47 0.42 0.42 0.36 0.30 0.28 0.30 0.30 0.29 0.27 0.28 0.29 0.31 0.35"}, "peaks_in_eV_(and_Mb)": {"r²SCAN, whole hole": "534.8 (1.18), 538.6 (0.98)", "r²SCAN, half a hole": "534.9 (1.05), 539.1 (1.15)", "LAK, whole hole": "534.7 (1.14), 538.5 (0.93)"}, "edge_eV": {"r²SCAN, whole hole": 532.79, "r²SCAN, half a hole": 532.88, "LAK, whole hole": 532.74}, "mean_energy_eV": {"r²SCAN, whole hole": 538.8, "r²SCAN, half a hole": 539.19, "LAK, whole hole": 538.78}}, {"O": "atom 96", "neighbours_(and_how_many_O_each_metal_has)": "Zn at 1.80 Å (3 O), In at 2.07 Å (6 O), In at 2.14 Å (6 O)", "initial-state_shift_in_r²SCAN_eV": 0.1, "cross-section_in_Mb_at_every_0.5_eV_from_528_eV": {"r²SCAN, whole hole": "0.00 0.00 0.00 0.00 0.00 0.03 0.09 0.22 0.45 0.70 0.94 1.18 1.25 1.02 0.71 0.48 0.43 0.47 0.52 0.55 0.52 0.48 0.48 0.51 0.52 0.55 0.58 0.57 0.50 0.39 0.32 0.31 0.30 0.30 0.32 0.35 0.37 0.39 0.41 0.42 0.40"}, "peaks_in_eV_(and_Mb)": {"r²SCAN, whole hole": "533.8 (1.26), 537.5 (0.55), 541.2 (0.58)", "r²SCAN, half a hole": "534.1 (1.50), 541.1 (0.74), 547.0 (0.46)", "LAK, whole hole": "533.7 (1.22), 537.4 (0.55), 541.3 (0.56)"}, "edge_eV": {"r²SCAN, whole hole": 531.57, "r²SCAN, half a hole": 531.51, "LAK, whole hole": 531.5}, "mean_energy_eV": {"r²SCAN, whole hole": 538.36, "r²SCAN, half a hole": 538.47, "LAK, whole hole": 538.27}}], "mean_spectrum_of_those_atoms": {"cross-section_in_Mb_at_every_0.5_eV_from_528_eV": {"r²SCAN, whole hole": "0.00 0.00 0.00 0.00 0.01 0.03 0.09 0.19 0.36 0.57 0.79 0.93 0.92 0.85 0.78 0.71 0.66 0.62 0.61 0.65 0.69 0.70 0.69 0.65 0.63 0.62 0.60 0.55 0.48 0.41 0.35 0.34 0.34 0.34 0.34 0.35 0.35 0.36 0.37 0.37 0.36", "r²SCAN, half a hole": "0.00 0.00 0.00 0.01 0.03 0.06 0.13 0.23 0.37 0.55 0.76 0.92 0.97 0.91 0.85 0.81 0.77 0.73 0.72 0.76 0.81 0.82 0.81 0.79 0.78 0.80 0.79 0.72 0.62 0.51 0.45 0.43 0.41 0.40 0.40 0.40 0.41 0.42 0.42 0.41 0.40", "LAK, whole hole": "0.00 0.00 0.00 0.00 0.01 0.04 0.10 0.20 0.37 0.58 0.79 0.92 0.90 0.83 0.76 0.69 0.64 0.59 0.58 0.62 0.66 0.67 0.65 0.62 0.60 0.59 0.58 0.53 0.47 0.41 0.35 0.34 0.34 0.34 0.34 0.34 0.35 0.35 0.36 0.36 0.35"}, "peaks_in_eV_(and_Mb)": {"r²SCAN, whole hole": "533.7 (0.94), 538.5 (0.70)", "r²SCAN, half a hole": "533.9 (0.97), 538.5 (0.82)", "LAK, whole hole": "533.6 (0.92), 538.4 (0.67)"}, "edge_eV": {"r²SCAN, whole hole": 531.69, "r²SCAN, half a hole": 531.58, "LAK, whole hole": 531.65}, "mean_energy_eV": {"r²SCAN, whole hole": 538.56, "r²SCAN, half a hole": 538.75, "LAK, whole hole": 538.54}}, "run_times": ["r²SCAN ground state, with core levels and field gradients, in VASP (168 atoms): 425 s on 16 vCPUs (Intel Xeon).", "r²SCAN single point with a core hole, and its absorption at that density, in VASP, 8 runs (168 atoms): 1,475 to 2,531 s each on 16 vCPUs (AMD EPYC, Intel Xeon).", "r²SCAN single point with half a core hole, and its absorption at that density, in VASP, 8 runs (168 atoms): 1,719 to 2,425 s each on 16 vCPUs (AMD EPYC, Intel Xeon).", "LAK single point with a core hole, and its absorption at that density, in VASP, 8 runs (168 atoms): 1,447 to 2,885 s each on 16 vCPUs (AMD EPYC, Intel Xeon).", "LAK ground state, with core levels and field gradients, in VASP (168 atoms): 596 s on 16 vCPUs (Intel Xeon)."]}